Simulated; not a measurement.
{"formula": "K3CrRh2Se6", "space_group": "C2/m", "property": "altermagnetism and spin splitting", "method": {"name": "r²SCAN", "program": "dft", "known_error": "Its classing of a given order agreed with a second analysis for all 137 antiferromagnets in our tests, so it is as sure as the calculated order and structure."}, "notes": ["These values belong to the calculated collinear order, which may well not be the real one, and another order would have others.", "The remaining notes are on the crystal's structure and ground state.", "r²SCAN can choose the wrong magnetic order, or give one to a crystal that really has none."], "caution": "The crystal's structure or ground state is in some doubt; see the notes after the results.", "values": {"is_altermagnet": false, "largest_spin_moment_within_a_sphere_μB": 2.93}, "structure": {"cell": {"a": 6.642, "b": 11.507, "c": 7.579, "beta": 107}, "sites": [["K", "2a", 0, 0, 0], ["K", "4g", 0, 0.3339, 0], ["Cr", "2d", 0, 0.5, 0.5], ["Rh", "4h", 0, 0.1667, 0.5], ["Se", "4i", 0.2211, 0, 0.6748], ["Se", "8j", 0.2269, 0.3314, 0.6749]], "relaxed_in": "r²SCAN", "starting_structure": "a calculated one from the Alexandria database"}, "ground_state": {"method": "r²SCAN", "program": "dft", "energy_above_hull_meV_per_atom": 12, "magnetic_order": "antiferromagnetic"}, "notes_on_the_results": {"notes": ["In the calculated order, spins are opposed in 2/3 of the Cr–Cr pairs at 6.64 Å and in none at 7.58 Å. The real crystal's pattern can be another.", "It isn't an altermagnet, since a translation takes one spin's atoms to the other's, which makes the two spins' bands the same at every k-point. None of the orders that were searched is one.", "The remaining notes are on the crystal's structure and ground state.", "Without a U, the gap in r²SCAN of a compound with moments on an open d shell can be several times too narrow."]}}